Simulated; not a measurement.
{"formula": "Tl3MnBr6", "space_group": "P-1", "property": "electric field gradients and quadrupole couplings", "method": {"name": "r²SCAN+U+rVV10 (U = 1.7 eV on Mn)", "program": "dft", "known_error": "In our tests on 74 crystals, none a known magnet or with a U, 83 quadrupole couplings lay typically 10% from the measured ones, but small ones can be far off, and in four salts with nearly degenerate d orbitals Fe's Mössbauer splittings were mostly 1.6 to 3 times too large."}, "notes": ["The gradients are for atoms at rest. Vzz is the tensor's principal value of largest size. A coupling is the size of eQVzz/h, for the isotope's tabulated quadrupole moment Q (Stone, IAEA, INDC(NDS)-0833, 2021). A site's number counts its element's sites in the structure's order.", "Spin–orbit coupling is left out, which can move the gradients at and beside Tl. In our tests it moved some heavy elements' by next to nothing, and Bi's in Bi₂Se₃ by over half.", "The gradients are those of the magnetic state, whose order, uneven filling of the orbitals or slight distortion can give a site a gradient or an asymmetry that the structure's symmetry forbids. Where it makes a site's atoms differ, the largest is given. An NQR line leaves out the hyperfine field of that order, which would split it.", "The remaining notes are on the crystal's structure and ground state.", "In our tests on five chlorides and bromides, the gap in r²SCAN with a U was up to 1.5 eV too narrow.", "r²SCAN+U+rVV10 can choose the wrong magnetic order, or give one to a crystal that really has none."], "caution": "Some of these results are doubtful; see the notes after them.", "structure": {"cell": {"a": 7.138, "b": 13.43, "c": 13.647, "alpha": 73.64, "beta": 88.66, "gamma": 88.65}, "sites": [["Tl", "1a", 0, 0, 0], ["Tl", "1e", 0.5, 0.5, 0], ["Tl", "1f", 0.5, 0, 0.5], ["Tl", "1g", 0, 0.5, 0.5], ["Tl", "2i", 0.0244, 0.1695, 0.5811], ["Tl", "2i", 0.0475, 0.6769, 0.0718], ["Tl", "2i", 0.445, 0.4094, 0.3178], ["Tl", "2i", 0.456, 0.9355, 0.837], ["Mn", "2i", 0.0147, 0.7464, 0.75], ["Mn", "2i", 0.4735, 0.2588, 0.7478], ["Br", "2i", 0.1054, 0.1397, 0.1371], ["Br", "2i", 0.1089, 0.6381, 0.613], ["Br", "2i", 0.1368, 0.4204, 0.1359], ["Br", "2i", 0.1673, 0.1555, 0.8016], ["Br", "2i", 0.1829, 0.9248, 0.614], ["Br", "2i", 0.2007, 0.6311, 0.3263], ["Br", "2i", 0.2954, 0.1676, 0.373], ["Br", "2i", 0.3164, 0.3822, 0.5633], ["Br", "2i", 0.3326, 0.7038, 0.8405], ["Br", "2i", 0.3573, 0.8594, 0.0932], ["Br", "2i", 0.3603, 0.3959, 0.8352], ["Br", "2i", 0.4254, 0.8712, 0.3707]], "relaxed_in": "r²SCAN+U+rVV10 (U = 1.7 eV on Mn)", "starting_structure": "a calculated one from the Alexandria database"}, "values": {"sites": {"Tl1": {"Vzz_1e21_V_per_m2": 6.51, "asymmetry": 0.42}, "Tl2": {"Vzz_1e21_V_per_m2": 5.86, "asymmetry": 0.47}, "Tl3": {"Vzz_1e21_V_per_m2": -9.26, "asymmetry": 0.64}, "Tl4": {"Vzz_1e21_V_per_m2": -13.4, "asymmetry": 0.3}, "Tl5": {"Vzz_1e21_V_per_m2": -7.3, "asymmetry": 0.34}, "Tl6": {"Vzz_1e21_V_per_m2": -4.85, "asymmetry": 0.43}, "Tl7": {"Vzz_1e21_V_per_m2": -4.3, "asymmetry": 0.53}, "Tl8": {"Vzz_1e21_V_per_m2": -6.05, "asymmetry": 0.61}, "Mn1": {"Vzz_1e21_V_per_m2": -1.14, "asymmetry": 0.86, "isotope": "55Mn", "quadrupole_coupling_size_MHz": 9.07, "highest_NQR_line_MHz": 2.46}, "Mn2": {"Vzz_1e21_V_per_m2": 1.05, "asymmetry": 0.8, "isotope": "55Mn", "quadrupole_coupling_size_MHz": 8.38, "highest_NQR_line_MHz": 2.29}, "Br1": {"Vzz_1e21_V_per_m2": 14.5, "asymmetry": 0.49, "Vzz_axis": "towards a neighbouring Mn", "isotope": "79Br", "quadrupole_coupling_size_MHz": 108, "highest_NQR_line_MHz": 56.3}, "Br2": {"Vzz_1e21_V_per_m2": 28.4, "asymmetry": 0.32, "Vzz_axis": "towards a neighbouring Tl", "isotope": "79Br", "quadrupole_coupling_size_MHz": 212, "highest_NQR_line_MHz": 108}, "Br3": {"Vzz_1e21_V_per_m2": 15.9, "asymmetry": 0.41, "Vzz_axis": "towards a neighbouring Mn", "isotope": "79Br", "quadrupole_coupling_size_MHz": 119, "highest_NQR_line_MHz": 61.1}, "Br4": {"Vzz_1e21_V_per_m2": 11.7, "asymmetry": 0.36, "Vzz_axis": "at 18° to its shortest bond (to Mn)", "isotope": "79Br", "quadrupole_coupling_size_MHz": 87.5, "highest_NQR_line_MHz": 44.7}, "Br5": {"Vzz_1e21_V_per_m2": 34.0, "asymmetry": 0.17, "Vzz_axis": "towards a neighbouring Tl", "isotope": "79Br", "quadrupole_coupling_size_MHz": 254, "highest_NQR_line_MHz": 128}, "Br6": {"Vzz_1e21_V_per_m2": 28.0, "asymmetry": 0.13, "Vzz_axis": "towards a neighbouring Tl", "isotope": "79Br", "quadrupole_coupling_size_MHz": 209, "highest_NQR_line_MHz": 105}, "Br7": {"Vzz_1e21_V_per_m2": 32.0, "asymmetry": 0.09, "Vzz_axis": "towards a neighbouring Tl", "isotope": "79Br", "quadrupole_coupling_size_MHz": 239, "highest_NQR_line_MHz": 119}, "Br8": {"Vzz_1e21_V_per_m2": 36.6, "asymmetry": 0.17, "Vzz_axis": "towards a neighbouring Tl", "isotope": "79Br", "quadrupole_coupling_size_MHz": 274, "highest_NQR_line_MHz": 137}, "Br9": {"Vzz_1e21_V_per_m2": 11.9, "asymmetry": 0.41, "Vzz_axis": "towards a neighbouring Mn", "isotope": "79Br", "quadrupole_coupling_size_MHz": 89.2, "highest_NQR_line_MHz": 45.8}, "Br10": {"Vzz_1e21_V_per_m2": 16.5, "asymmetry": 0.37, "Vzz_axis": "towards a neighbouring Mn", "isotope": "79Br", "quadrupole_coupling_size_MHz": 123, "highest_NQR_line_MHz": 62.8}, "Br11": {"Vzz_1e21_V_per_m2": 12.2, "asymmetry": 0.93, "Vzz_axis": "towards a neighbouring Mn", "isotope": "79Br", "quadrupole_coupling_size_MHz": 91.3, "highest_NQR_line_MHz": 51.8}, "Br12": {"Vzz_1e21_V_per_m2": 27.7, "asymmetry": 0.19, "Vzz_axis": "towards a neighbouring Tl", "isotope": "79Br", "quadrupole_coupling_size_MHz": 207, "highest_NQR_line_MHz": 104}}}, "ground_state": {"method": "r²SCAN+U+rVV10", "program": "dft", "energy_above_hull_meV_per_atom": 48, "magnetic_order": "antiferromagnetic"}, "notes_on_the_results": {"notes": ["By Löwdin's projections, Br5's p orbital along the axis of Vzz holds 1.61 electrons, and the two across it 1.87 each on average; Br7's p orbital along the axis of Vzz holds 1.63 electrons, and the two across it 1.87 each on average; Br8's p orbital along the axis of Vzz holds 1.59 electrons, and the two across it 1.88 each on average. These counts move charge from anions to cations, so they compare only between sites with like neighbours, and to about 0.03 electron. In our tests such counts followed large changes of a gradient, but not always those of about 10%.", "We haven't compared a gradient at Tl1, Tl2, Tl3, Tl4, Tl5, Tl6, Tl7 and Tl8 with measurement, so the known error doesn't cover it.", "Where the asymmetry is near 1, Vzz's sign and axis say little.", "The remaining notes are on the crystal's structure and ground state.", "The crystal's relaxation began in space group P2_1/c with 20 atoms in the primitive cell, and didn't keep that symmetry.", "Against the structure on which the magnetic orders were first compared, the lowest one's relaxation strains the crystal by up to 1.9% and shifts atoms by up to 0.46 Å.", "The electrons with a U may settle in several states, and this is the lowest that a search found in this cell.", "The ground state's band edges weren't searched for again with spin–orbit coupling, so its gap with that may be too wide."]}, "run_times": {"this_property": ["r²SCAN+U+rVV10 single point with electric field gradients (80 atoms, 24 k-points, spin-polarised): 5.6 min on 32 vCPUs (Intel Xeon).", "r²SCAN+U+rVV10 single point (80 atoms, 24 k-points, spin-polarised): 7.0 min on 32 vCPUs (Intel Xeon).", "Together these used 6.7 vCPU-hours."]}}